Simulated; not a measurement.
{"material": "NaNbO₃/KSbO₃ on LSAT(001)", "family": "junctions of perovskite oxides", "design": {"substrate": "LSAT", "face": "001", "first": "NaNbO3", "second": "KSbO3"}, "junction": "NaNbO₃/KSbO₃ on LSAT(001)", "structure": "perovskite", "substrate": "LSAT", "face": "(001)", "method": {"program": "dft", "version": "0.2.0 for most permittivities and relaxations of superlattices", "settings": "PAW at 520 eV. Each layer is relaxed in r²SCAN as a strained bulk crystal. Its band edges are those of a dielectric-dependent hybrid, which is PBE0 with its share of exact exchange set once to the inverse of the layer's electronic permittivity in r²SCAN. r²SCAN adds the shifts from a finer k-mesh and from spin–orbit coupling. The potentials at the atoms of an r²SCAN superlattice line up the two layers, whose middles are held while the interfaces relax, and the barriers are the mean of its two interfaces'."}, "check_against_measurements": {"summary": "The barrier for holes was compared with five measured junctions (Schafranek et al., 2011; Treske et al., 2015; Baniecki et al., 2017; Kim et al., 2019; Hoffmann et al., 2026), which are too few for a verdict. Two of the five are photoemission values that their authors think 0.3 and 0.4 eV too small, and two more junctions were left out since laboratories disagree. Its mean error was 0.58 eV in a value, more than the measured values' mean size of 0.34 eV, and 0.43 eV in a change between two junctions, which beats predicting no change (0.73 eV) only through one of the five. Two barriers calculated as 1.1 eV were measured as 0.16 and 0.30 eV, and one calculated as −0.54 eV as 0.15 eV. HSE06, which hadn't been chosen beforehand, did better on the same five, with 0.37 eV in a value and 0.16 eV in a change. The barrier for electrons did worse than predicting no change, with a mean error of 1.2 eV on six junctions, whose values were derived from valence offsets and gaps, or from tunnelling fits that their authors call underestimates (Kim et al., 2017 and 2019; Cho et al., 2021). Alloys and the gaps are unchecked.", "properties": {"barrier for holes": {"bar": "missed, with too few cases, an error in a change of 0.43 eV, against a bar of 0.35 and 0.73 for predicting no change, and an error in a value of 0.58 eV, against a bar of 0.17", "least_change_taken_as_resolved": "0.75 eV"}}, "failed": {"barrier for electrons": "an error in a change of 0.83 eV, against a bar of 0.13 and 0.27 for predicting no change"}}, "warnings": "An alloy is one small ordered cell, the interfaces are undoped, and the atoms don't vibrate. Whether a layer could be grown, or would relax its strain, separate or take another structure, is untested. Each bulk layer keeps a centre of inversion, so a ferroelectric is calculated unpolarised. The superlattice's free planes can polarise. In five junctions with a titanate, barring their moves in the plane changed the r²SCAN line-up by up to 0.05 eV. Relaxed in the DFT code's r²SCAN, eleven alloys' lattice constants lay from 0.1% below to 0.8% above the interpolated ones, so an alloy's strains can be out by that much. Two B cations in equal amounts are in rock-salt order, whose gap may be far from a random alloy's. The layers share an AO plane at one interface and a BO₂ plane at the other, and the barriers are the mean of the two. Those planes leave no charge even where the cations' valences differ, so any electron gas is left out.", "definitions": "The barrier for electrons is the second layer's conduction edge less the first's, and that for holes is the first's valence edge less the second's. Of the four methods, the last is the result, and the only one that the check against measurements speaks of. The substrate only sets the lattice in the plane. Strain is positive under tension, against a lattice that in an alloy is interpolated linearly between calculated ones.", "barriers_from_the_first_layer_into_the_second_eV": {"r²SCAN": {"electrons": -1.839, "holes": -0.03}, "HSE06": {"electrons": -2.121, "holes": 0.15}, "dielectric-dependent hybrid": {"electrons": -2.022, "holes": 0.46}, "that hybrid with spin–orbit coupling": {"electrons": -1.994, "holes": 0.455}}, "calculated_alignment": "staggered (type II)", "layers": [{"material": "NaNbO₃", "is_an_ordered_model_of_an_alloy": false, "strains_along_the_cell_vectors_in_the_plane_percent": [-0.53, -0.53], "principal_strains_in_the_plane_percent": [-0.53, -0.53], "strain_along_the_growth_percent": 0.37, "mean_bonds_A": {"Nb–O": 1.981}, "mean_B_O_B_angles_degrees": {"in the plane": 154.8, "across the plane": 158.0}, "electronic_permittivity_r2scan": 5.56, "share_of_exact_exchange": 0.18, "orbitals_of_the_edges_r2scan": {"valence": {"O 2p": 0.995}, "conduction": {"O 2p": 0.021, "Nb 4d": 0.978}}, "gap_eV": {"r²SCAN": 2.498, "HSE06": 3.411, "dielectric-dependent hybrid": 3.561, "that hybrid with spin–orbit coupling": 3.539}, "structure_before_relaxing_A": {"symbols": ["O", "O", "O", "O", "O", "O", "O", "O", "O", "O", "O", "O", "Nb", "Nb", "Nb", "Nb", "Na", "Na", "Na", "Na"], "cell": [[5.463, 0.0, 0.0], [0.0, 5.463, 0.0], [0.0, 0.0, 7.791712]], "positions": [[1.229175, 1.502325, -0.194789], [3.960675, 1.229175, 0.194789], [1.502325, 4.233825, -0.194789], [4.233825, 3.960675, 0.194789], [0.273155, 0.0, 1.947928], [2.458345, 2.7315, 1.947928], [1.229175, 1.502325, 4.090645], [3.960675, 1.229175, 3.701067], [1.502325, 4.233825, 4.090645], [4.233825, 3.960675, 3.701067], [-0.273155, 0.0, 5.843784], [3.004655, 2.7315, 5.843784], [0.0, 0.0, 0.0], [2.7315, 2.7315, 0.0], [0.0, 0.0, 3.895856], [2.7315, 2.7315, 3.895856], [2.7315, 0.0, 1.947928], [0.0, 2.7315, 1.947928], [2.7315, 0.0, 5.843784], [0.0, 2.7315, 5.843784]]}, "structure_after_relaxing_A": {"symbols": ["O", "O", "O", "O", "O", "O", "O", "O", "O", "O", "O", "O", "Nb", "Nb", "Nb", "Nb", "Na", "Na", "Na", "Na"], "cell": [[5.463, 0.0, 0.0], [0.0, 5.463, 0.0], [0.0, 0.0, 7.795958]], "positions": [[1.125893, 1.60294, 7.526317], [3.857393, 1.12856, 0.269641], [1.605607, 4.33444, 7.526317], [4.337107, 3.86006, 0.269641], [0.368782, 0.083429, 1.948989], [2.362718, 2.814929, 1.948989], [1.125893, 1.60294, 4.16762], [3.857393, 1.12856, 3.628338], [1.605607, 4.33444, 4.16762], [4.337107, 3.86006, 3.628338], [5.094218, -0.083429, 5.846968], [3.100282, 2.648071, 5.846968], [0.0, -0.0, 0.0], [2.7315, 2.7315, 0.0], [0.0, -0.0, 3.897979], [2.7315, 2.7315, 3.897979], [2.743515, -0.14374, 1.948989], [-0.012015, 2.58776, 1.948989], [2.719485, 0.14374, 5.846968], [0.012015, 2.87524, 5.846968]]}}, {"material": "KSbO₃", "is_an_ordered_model_of_an_alloy": false, "strains_along_the_cell_vectors_in_the_plane_percent": [-2.55, -2.55], "principal_strains_in_the_plane_percent": [-2.55, -2.55], "strain_along_the_growth_percent": 1.2, "mean_bonds_A": {"Sb–O": 1.962}, "mean_B_O_B_angles_degrees": {"in the plane": 169.7, "across the plane": 179.9}, "electronic_permittivity_r2scan": 4.27, "share_of_exact_exchange": 0.234, "orbitals_of_the_edges_r2scan": {"valence": {"O 2p": 0.999}, "conduction": {"O 2s": 0.171, "O 2p": 0.393, "Sb 5s": 0.425, "K 4s": 0.009}}, "gap_eV": {"r²SCAN": 0.629, "HSE06": 1.441, "dielectric-dependent hybrid": 1.999, "that hybrid with spin–orbit coupling": 1.999}, "structure_before_relaxing_A": {"symbols": ["O", "O", "O", "O", "O", "O", "O", "O", "O", "O", "O", "O", "Sb", "Sb", "Sb", "Sb", "K", "K", "K", "K"], "cell": [[5.463, 0.0, 0.0], [0.0, 5.463, 0.0], [0.0, 0.0, 8.052886]], "positions": [[1.229175, 1.502325, -0.201299], [3.960675, 1.229175, 0.201299], [1.502325, 4.233825, -0.201299], [4.233825, 3.960675, 0.201299], [0.273182, 0.0, 2.013222], [2.458318, 2.7315, 2.013222], [1.502325, 1.229175, 4.227742], [4.233825, 1.502325, 3.825144], [1.229175, 3.960675, 4.227742], [3.960675, 4.233825, 3.825144], [-0.273182, 0.0, 6.039665], [3.004682, 2.7315, 6.039665], [0.0, 0.0, 0.0], [2.7315, 2.7315, 0.0], [0.0, 0.0, 4.026443], [2.7315, 2.7315, 4.026443], [2.7315, 0.0, 2.013222], [0.0, 2.7315, 2.013222], [2.7315, 0.0, 6.039665], [0.0, 2.7315, 6.039665]]}, "structure_after_relaxing_A": {"symbols": ["O", "O", "O", "O", "O", "O", "O", "O", "O", "O", "O", "O", "Sb", "Sb", "Sb", "Sb", "K", "K", "K", "K"], "cell": [[5.463, 0.0, 0.0], [0.0, 5.463, 0.0], [0.0, -0.000449, 8.024438]], "positions": [[1.243003, 1.488112, 8.023658], [3.974503, 1.242939, 0.000779], [1.488497, 4.219612, 8.023658], [4.219997, 3.974439, 0.000779], [0.00094, -0.000112, 2.006109], [2.73056, 2.731388, 2.006109], [1.488497, 1.242714, 4.012998], [4.219997, 1.488337, 4.011439], [1.243003, 3.974214, 4.012998], [3.974503, 4.219837, 4.011439], [5.46206, -0.000337, 6.018328], [2.73244, 2.731163, 6.018328], [0.0, 0.0, -0.0], [2.7315, 2.7315, -0.0], [0.0, -0.000225, 4.012219], [2.7315, 2.731275, 4.012219], [2.731864, -0.000112, 2.006109], [-0.000364, 2.731388, 2.006109], [2.731136, -0.000337, 6.018328], [0.000364, 2.731163, 6.018328]]}}], "superlattice": {"thicknesses_A": {"KSbO₃": 22.1, "NaNbO₃": 25.3}, "atoms_held": [1, 3, 6, 8, 11, 14, 17, 20, 23, 26, 29, 31, 34, 36, 39, 42, 45, 48, 51, 53, 56, 59, 63, 66, 70, 73, 76, 79, 82, 85, 89, 92, 95, 98, 102, 105, 108, 111, 115, 118], "structure_before_relaxing_A": {"symbols": ["O", "O", "O", "O", "O", "O", "O", "O", "O", "O", "O", "O", "O", "O", "O", "O", "O", "O", "O", "O", "O", "O", "O", "O", "O", "O", "O", "O", "O", "O", "O", "O", "O", "Sb", "Sb", "Sb", "Sb", "Sb", "Sb", "Sb", "Sb", "Sb", "Sb", "Sb", "K", "K", "K", "K", "K", "K", "K", "K", "K", "K", "K", "O", "O", "O", "O", "O", "O", "O", "O", "O", "O", "O", "O", "O", "O", "O", "O", "O", "O", "O", "O", "O", "O", "O", "O", "O", "O", "O", "O", "O", "O", "O", "O", "O", "O", "O", "O", "O", "O", "O", "Nb", "Nb", "Nb", "Nb", "Nb", "Nb", "Nb", "Nb", "Nb", "Nb", "Nb", "Nb", "Nb", "Na", "Na", "Na", "Na", "Na", "Na", "Na", "Na", "Na", "Na", "Na", "Na", "Na"], "cell": [[5.463, 0.0, 0.0], [0.0, 5.463, 0.0], [0.0, -0.001235, 47.404068]], "positions": [[1.243003, 1.487326, 47.403288], [1.243003, 1.488112, 8.023658], [1.243003, 1.487663, 16.048096], [3.974503, 1.24249, 8.025217], [3.974503, 1.242041, 16.049655], [1.488497, 4.218826, 47.403288], [1.488497, 4.219612, 8.023658], [1.488497, 4.219163, 16.048096], [4.219997, 3.97399, 8.025217], [4.219997, 3.973541, 16.049655], [0.00094, 5.462888, 2.006109], [0.00094, 5.462439, 10.030547], [0.00094, 5.46199, 18.054985], [2.73056, 2.731388, 2.006109], [2.73056, 2.730939, 10.030547], [2.73056, 2.73049, 18.054985], [1.488497, 1.242714, 4.012998], [1.488497, 1.242265, 12.037436], [1.488497, 1.241816, 20.061874], [4.219997, 1.488337, 4.011439], [4.219997, 1.487888, 12.035877], [4.219997, 1.487439, 20.060315], [1.243003, 3.974214, 4.012998], [1.243003, 3.973765, 12.037436], [1.243003, 3.973316, 20.061874], [3.974503, 4.219837, 4.011439], [3.974503, 4.219388, 12.035877], [3.974503, 4.218939, 20.060315], [5.46206, 5.462663, 6.018328], [5.46206, 5.462214, 14.042766], [2.73244, 2.731163, 6.018328], [2.73244, 2.730714, 14.042766], [2.73244, 2.730265, 22.067204], [0.0, 0.0, 0.0], [0.0, 5.462551, 8.024438], [0.0, 5.462102, 16.048876], [2.7315, 2.731051, 8.024438], [2.7315, 2.730602, 16.048876], [0.0, 5.462775, 4.012219], [0.0, 5.462326, 12.036657], [0.0, 5.461877, 20.061095], [2.7315, 2.731275, 4.012219], [2.7315, 2.730826, 12.036657], [2.7315, 2.730377, 20.061095], [2.731864, 5.462888, 2.006109], [2.731864, 5.462439, 10.030547], [2.731864, 5.46199, 18.054985], [5.462636, 2.731388, 2.006109], [5.462636, 2.730939, 10.030547], [5.462636, 2.73049, 18.054985], [2.731136, 5.462663, 6.018328], [2.731136, 5.462214, 14.042766], [0.000364, 2.731163, 6.018328], [0.000364, 2.730714, 14.042766], [0.000364, 2.730265, 22.067204], [1.125893, 1.601705, 23.746553], [1.125893, 1.601705, 31.542511], [1.125893, 1.601705, 39.338469], [3.857393, 1.127325, 24.285835], [3.857393, 1.127325, 32.081793], [3.857393, 1.127325, 39.877751], [3.857393, 1.12856, 0.269641], [1.605607, 4.333205, 23.746553], [1.605607, 4.333205, 31.542511], [1.605607, 4.333205, 39.338469], [4.337107, 3.858825, 24.285835], [4.337107, 3.858825, 32.081793], [4.337107, 3.858825, 39.877751], [4.337107, 3.86006, 0.269641], [0.368782, 0.082194, 25.965183], [0.368782, 0.082194, 33.761141], [0.368782, 0.082194, 41.557099], [2.362718, 2.813694, 25.965183], [2.362718, 2.813694, 33.761141], [2.362718, 2.813694, 41.557099], [1.125893, 1.601705, 28.183814], [1.125893, 1.601705, 35.979772], [1.125893, 1.601705, 43.77573], [3.857393, 1.127325, 27.644532], [3.857393, 1.127325, 35.44049], [3.857393, 1.127325, 43.236448], [1.605607, 4.333205, 28.183814], [1.605607, 4.333205, 35.979772], [1.605607, 4.333205, 43.77573], [4.337107, 3.858825, 27.644532], [4.337107, 3.858825, 35.44049], [4.337107, 3.858825, 43.236448], [5.094218, 5.378336, 22.067204], [5.094218, 5.378336, 29.863162], [5.094218, 5.378336, 37.65912], [5.094218, 5.378336, 45.455078], [3.100282, 2.646836, 29.863162], [3.100282, 2.646836, 37.65912], [3.100282, 2.646836, 45.455078], [0.0, 5.461765, 24.016194], [0.0, 5.461765, 31.812152], [0.0, 5.461765, 39.60811], [2.7315, 2.730265, 24.016194], [2.7315, 2.730265, 31.812152], [2.7315, 2.730265, 39.60811], [2.7315, 2.7315, 0.0], [0.0, 5.461765, 27.914173], [0.0, 5.461765, 35.710131], [0.0, 5.461765, 43.506089], [2.7315, 2.730265, 27.914173], [2.7315, 2.730265, 35.710131], [2.7315, 2.730265, 43.506089], [2.743515, 5.318025, 25.965183], [2.743515, 5.318025, 33.761141], [2.743515, 5.318025, 41.557099], [5.450985, 2.586525, 25.965183], [5.450985, 2.586525, 33.761141], [5.450985, 2.586525, 41.557099], [2.719485, 0.142505, 22.067204], [2.719485, 0.142505, 29.863162], [2.719485, 0.142505, 37.65912], [2.719485, 0.142505, 45.455078], [0.012015, 2.874005, 29.863162], [0.012015, 2.874005, 37.65912], [0.012015, 2.874005, 45.455078]]}, "structure_after_relaxing_A": {"symbols": ["O", "O", "O", "O", "O", "O", "O", "O", "O", "O", "O", "O", "O", "O", "O", "O", "O", "O", "O", "O", "O", "O", "O", "O", "O", "O", "O", "O", "O", "O", "O", "O", "O", "Sb", "Sb", "Sb", "Sb", "Sb", "Sb", "Sb", "Sb", "Sb", "Sb", "Sb", "K", "K", "K", "K", "K", "K", "K", "K", "K", "K", "K", "O", "O", "O", "O", "O", "O", "O", "O", "O", "O", "O", "O", "O", "O", "O", "O", "O", "O", "O", "O", "O", "O", "O", "O", "O", "O", "O", "O", "O", "O", "O", "O", "O", "O", "O", "O", "O", "O", "O", "Nb", "Nb", "Nb", "Nb", "Nb", "Nb", "Nb", "Nb", "Nb", "Nb", "Nb", "Nb", "Nb", "Na", "Na", "Na", "Na", "Na", "Na", "Na", "Na", "Na", "Na", "Na", "Na", "Na"], "cell": [[5.463, 0.0, 0.0], [0.0, 5.463, 0.0], [0.0, -0.001235, 47.404068]], "positions": [[1.181005, 1.54478, 47.276746], [1.243003, 1.488112, 8.023658], [1.251983, 1.475896, 16.034973], [3.974503, 1.24249, 8.025217], [3.985243, 1.255242, 16.051934], [1.530486, 4.277092, 47.279531], [1.488497, 4.219612, 8.023658], [1.475411, 4.208328, 16.031442], [4.219997, 3.97399, 8.025217], [4.20377, 3.987093, 16.048331], [0.063393, 5.466389, 2.018316], [0.00094, 5.462439, 10.030547], [0.021533, 5.453953, 18.043916], [2.675726, 2.730892, 2.031315], [2.73056, 2.730939, 10.030547], [2.698934, 2.732301, 18.043556], [1.467787, 1.25834, 4.046139], [1.488497, 1.242265, 12.037436], [1.567777, 1.148042, 20.152779], [4.197314, 1.458351, 3.997522], [4.219997, 1.487888, 12.035877], [4.278213, 1.54701, 19.979839], [1.262997, 3.993212, 4.044062], [1.243003, 3.973765, 12.037436], [1.182323, 3.914249, 20.079465], [4.002814, 4.192351, 3.996331], [3.974503, 4.219388, 12.035877], [3.883577, 4.295108, 20.085045], [5.450371, 5.460681, 6.026994], [5.46206, 5.462214, 14.042766], [2.745024, 2.729964, 6.023906], [2.73244, 2.730714, 14.042766], [2.799512, 2.678404, 22.028248], [-0.00381, 0.005797, 0.0133], [0.0, 5.462551, 8.024438], [-0.000896, 5.461993, 16.040659], [2.7315, 2.731051, 8.024438], [2.727478, 2.730734, 16.04033], [0.00464, 5.459579, 4.025758], [0.0, 5.462326, 12.036657], [-0.010518, 5.459883, 20.045293], [2.728866, 2.727536, 4.025179], [2.7315, 2.730826, 12.036657], [2.72892, 2.722489, 20.044124], [2.734562, 5.449253, 2.033012], [2.731864, 5.462439, 10.030547], [2.728582, 5.4646, 18.039189], [5.464022, 2.720792, 2.031477], [5.462636, 2.730939, 10.030547], [5.460349, 2.737387, 18.017311], [2.733441, 5.457824, 6.017791], [2.731136, 5.462214, 14.042766], [-0.000649, 2.726707, 6.017663], [0.000364, 2.730714, 14.042766], [-0.009763, 2.729795, 22.033953], [1.12166, 1.640233, 24.017466], [1.125893, 1.601705, 31.542511], [1.117625, 1.592101, 39.340397], [3.885071, 1.16965, 24.168038], [3.857393, 1.127325, 32.081793], [3.825127, 1.085663, 39.864483], [3.922424, 1.19658, 0.078136], [1.672216, 4.408871, 23.820847], [1.605607, 4.333205, 31.542511], [1.612195, 4.323597, 39.339471], [4.344732, 3.896362, 24.202819], [4.337107, 3.858825, 32.081793], [4.368368, 3.817316, 39.865196], [4.262792, 3.937921, 0.080528], [0.300422, -0.010131, 25.978022], [0.368782, 0.082194, 33.761141], [0.333654, 0.091165, 41.555422], [2.472855, 2.860115, 25.975008], [2.362718, 2.813694, 33.761141], [2.391499, 2.824259, 41.54704], [1.123648, 1.592301, 28.145424], [1.125893, 1.601705, 35.979772], [1.065484, 1.691457, 43.700261], [3.827981, 1.07245, 27.652379], [3.857393, 1.127325, 35.44049], [3.833649, 1.143829, 43.290335], [1.63819, 4.328473, 28.199252], [1.605607, 4.333205, 35.979772], [1.669575, 4.423367, 43.699926], [4.405349, 3.790438, 27.725198], [4.337107, 3.858825, 35.44049], [4.359845, 3.873541, 43.286936], [5.329105, 5.482432, 22.028547], [5.099994, 5.379782, 29.86958], [5.094218, 5.378336, 37.65912], [5.223897, 5.434692, 45.456947], [3.100411, 2.613146, 29.873012], [3.100282, 2.646836, 37.65912], [2.950641, 2.712823, 45.457378], [0.057284, 5.394458, 24.019074], [0.0, 5.461765, 31.812152], [-0.025917, 5.55831, 39.601289], [2.71932, 2.672324, 24.024692], [2.7315, 2.730265, 31.812152], [2.759458, 2.826776, 39.597103], [2.74832, 2.733397, 0.004765], [-0.035304, 5.562398, 27.925107], [0.0, 5.461765, 35.710131], [0.04269, 5.37315, 43.502971], [2.770939, 2.843463, 27.934034], [2.7315, 2.730265, 35.710131], [2.69334, 2.641991, 43.487284], [2.721363, 5.376413, 25.911266], [2.743515, 5.318025, 33.761141], [2.732549, 5.32909, 41.582463], [5.497977, 2.660326, 25.965251], [5.450985, 2.586525, 33.761141], [5.463723, 2.597766, 41.582184], [2.794467, 0.004723, 21.997427], [2.70736, 0.188348, 29.868952], [2.719485, 0.142505, 37.65912], [2.788104, 0.015498, 45.489923], [0.030249, 2.910733, 29.85717], [0.012015, 2.874005, 37.65912], [-0.052861, 2.75511, 45.487204]]}}, "run_times": ["r²SCAN relaxation of a strained layer in the DFT code, 4 runs (20 atoms): 19 to 25 s each on 16 vCPUs (AMD EPYC).", "r²SCAN bands and permittivity of a strained layer in the DFT code, 2 runs (20 atoms): 59 to 250 s each on 16 vCPUs (AMD EPYC, Intel Xeon).", "r²SCAN, HSE06, dielectric-dependent hybrid and spin–orbit levels of a strained layer in the DFT code, 2 runs (20 atoms): 69 to 119 s each on 16 vCPUs (AMD EPYC).", "r²SCAN relaxation of the superlattice (120 atoms): 337 s on 16 vCPUs (Intel Xeon)."]}